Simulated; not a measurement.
{"series": "Ions by the loss of NMe2 from Si(NMe2)X2, in the gas", "what_changes": "the ligand X", "about": "These values are gathered from the members' own records, and the series may have further members that aren't given here. A pair of members is compared in the methods that have both. The methods disagree on it if two put it in opposite orders, each by more than any stated margin, and it's otherwise too close to tell if one is within that margin. Signs are counted likewise. A percentage is null where the mean size is within the margin. Agreement between methods doesn't show that they're right.", "quantities": [{"quantity": "the threshold at 0 K of dissociative attachment, with the electron on what is lost, in eV", "methods_and_checks": ["A threshold is the least energy that an electron has to bring for the parts at rest, with no barrier or resonance calculated, and a negative one means that the step gives out energy. Single points in PySCF, in a triple-zeta basis with diffuse functions (quadruple zeta for CCSD(T)), on ωB97X-D3(BJ) structures, with a shared spin–orbit shift and, unless the value is vertical, zero-point energy. A member may never have been made. Each ion has the lowest form that any start reached. Other isomers weren't searched for, and may lie lower. Thresholds of attachment aren't checked against measurements."], "members": [{"member": "e⁻ + SiH2(NMe2) → SiH2 + NMe2⁻ (X = H)", "ωB97M-V": 2.39, "PBE0-D3(BJ)": 2.67, "r²SCAN-D4": 2.7, "B2GP-PLYP-D3(BJ)": 2.6, "CCSD(T)": 2.46}, {"member": "e⁻ + SiMe2(NMe2) → SiMe2 + NMe2⁻ (X = Me)", "ωB97M-V": 2.3, "PBE0-D3(BJ)": 2.57, "r²SCAN-D4": 2.58, "B2GP-PLYP-D3(BJ)": 2.5, "CCSD(T)": 2.4}, {"member": "e⁻ + SiF2(NMe2) → SiF2 + NMe2⁻ (X = F)", "ωB97M-V": 1.39, "PBE0-D3(BJ)": 1.72, "r²SCAN-D4": 1.77, "B2GP-PLYP-D3(BJ)": 1.65, "CCSD(T)": 1.55}, {"member": "e⁻ + SiCl2(NMe2) → SiCl2 + NMe2⁻ (X = Cl)", "ωB97M-V": 1.64, "PBE0-D3(BJ)": 1.92, "r²SCAN-D4": 1.93, "B2GP-PLYP-D3(BJ)": 1.87, "CCSD(T)": 1.77}, {"member": "e⁻ + Si(NMe2)(OMe)2 → Si(OMe)2 + NMe2⁻ (X = OMe, methoxo)", "ωB97M-V": 1.3, "PBE0-D3(BJ)": 1.57, "r²SCAN-D4": 1.6, "B2GP-PLYP-D3(BJ)": 1.5, "CCSD(T)": 1.45}], "agreement": {"margin": 0.05, "all methods": {"on_each_member's_sign": {"agree": 5, "disagree": 0}, "on_each_pair's_order": {"agree": 10, "disagree": 0}}, "PBE0-D3(BJ) against ωB97M-V": {"on_each_member's_sign": {"agree": 5, "disagree": 0}, "on_each_pair's_order": {"agree": 10, "disagree": 0}, "mean_difference": 0.286, "mean_absolute_difference_as_percent_of_the_mean_size": 15.9, "mean_absolute_difference_in_changes_between_members_as_percent_of_their_mean_size": 4.2}, "r²SCAN-D4 against ωB97M-V": {"on_each_member's_sign": {"agree": 5, "disagree": 0}, "on_each_pair's_order": {"agree": 10, "disagree": 0}, "mean_difference": 0.312, "mean_absolute_difference_as_percent_of_the_mean_size": 17.3, "mean_absolute_difference_in_changes_between_members_as_percent_of_their_mean_size": 7.1}, "B2GP-PLYP-D3(BJ) against ωB97M-V": {"on_each_member's_sign": {"agree": 5, "disagree": 0}, "on_each_pair's_order": {"agree": 10, "disagree": 0}, "mean_difference": 0.22, "mean_absolute_difference_as_percent_of_the_mean_size": 12.2, "mean_absolute_difference_in_changes_between_members_as_percent_of_their_mean_size": 4.9}, "CCSD(T) against ωB97M-V": {"on_each_member's_sign": {"agree": 5, "disagree": 0}, "on_each_pair's_order": {"agree": 10, "disagree": 0}, "mean_difference": 0.122, "mean_absolute_difference_as_percent_of_the_mean_size": 6.8, "mean_absolute_difference_in_changes_between_members_as_percent_of_their_mean_size": 7.4}}}, {"quantity": "the threshold at 0 K of dissociative ionisation, in eV", "methods_and_checks": ["A threshold is the least energy that an electron has to bring for the parts at rest, with no barrier or resonance calculated, and a negative one means that the step gives out energy. Single points in PySCF, in a triple-zeta basis with diffuse functions (quadruple zeta for CCSD(T)), on ωB97X-D3(BJ) structures, with a shared spin–orbit shift and, unless the value is vertical, zero-point energy. A member may never have been made. Each ion has the lowest form that any start reached. Other isomers weren't searched for, and may lie lower. The check that follows covers only the members that are marked as within it. On 16 measured thresholds of dissociative ionisation (of halomethanes, three hydrides and three carbonyls), ωB97M-V is off by a mean of 0.25 eV (2.1%), which passes the limit of 3% that was set beforehand, as do its trends."], "members": [{"member": "e⁻ + SiH2(NMe2) → SiH2⁺ + NMe2 + 2 e⁻ (X = H)", "ωB97M-V": 11.91, "PBE0-D3(BJ)": 12.0, "r²SCAN-D4": 11.97, "B2GP-PLYP-D3(BJ)": 11.96, "CCSD(T)": 12.08}, {"member": "e⁻ + SiMe2(NMe2) → SiMe2⁺ + NMe2 + 2 e⁻ (X = Me)", "ωB97M-V": 10.51, "PBE0-D3(BJ)": 10.53, "r²SCAN-D4": 10.46, "B2GP-PLYP-D3(BJ)": 10.6, "CCSD(T)": 10.76}, {"member": "e⁻ + SiF2(NMe2) → SiF2⁺ + NMe2 + 2 e⁻ (X = F)", "ωB97M-V": 12.65, "PBE0-D3(BJ)": 12.73, "r²SCAN-D4": 12.61, "B2GP-PLYP-D3(BJ)": 12.75, "CCSD(T)": 12.82}, {"member": "e⁻ + SiCl2(NMe2) → SiCl2⁺ + NMe2 + 2 e⁻ (X = Cl)", "ωB97M-V": 11.74, "PBE0-D3(BJ)": 11.78, "r²SCAN-D4": 11.66, "B2GP-PLYP-D3(BJ)": 11.84, "CCSD(T)": 11.91}, {"member": "e⁻ + Si(NMe2)(OMe)2 → Si(OMe)2⁺ + NMe2 + 2 e⁻ (X = OMe, methoxo)", "ωB97M-V": 10.36, "PBE0-D3(BJ)": 10.39, "r²SCAN-D4": 10.27, "B2GP-PLYP-D3(BJ)": 10.39, "CCSD(T)": 10.56}], "agreement": {"margin": 0.05, "all methods": {"on_each_member's_sign": {"agree": 5, "disagree": 0}, "on_each_pair's_order": {"agree": 10, "disagree": 0}}, "PBE0-D3(BJ) against ωB97M-V": {"on_each_member's_sign": {"agree": 5, "disagree": 0}, "on_each_pair's_order": {"agree": 10, "disagree": 0}, "mean_difference": 0.052, "mean_absolute_difference_as_percent_of_the_mean_size": 0.5, "mean_absolute_difference_in_changes_between_members_as_percent_of_their_mean_size": 3.2}, "r²SCAN-D4 against ωB97M-V": {"on_each_member's_sign": {"agree": 5, "disagree": 0}, "on_each_pair's_order": {"agree": 10, "disagree": 0}, "mean_difference": -0.04, "mean_absolute_difference_as_percent_of_the_mean_size": 0.6, "mean_absolute_difference_in_changes_between_members_as_percent_of_their_mean_size": 5.7}, "B2GP-PLYP-D3(BJ) against ωB97M-V": {"on_each_member's_sign": {"agree": 5, "disagree": 0}, "on_each_pair's_order": {"agree": 10, "disagree": 0}, "mean_difference": 0.074, "mean_absolute_difference_as_percent_of_the_mean_size": 0.6, "mean_absolute_difference_in_changes_between_members_as_percent_of_their_mean_size": 3.2}, "CCSD(T) against ωB97M-V": {"on_each_member's_sign": {"agree": 5, "disagree": 0}, "on_each_pair's_order": {"agree": 10, "disagree": 0}, "mean_difference": 0.192, "mean_absolute_difference_as_percent_of_the_mean_size": 1.7, "mean_absolute_difference_in_changes_between_members_as_percent_of_their_mean_size": 3.2}}}, {"quantity": "the threshold at 0 K of dissociative attachment, with the electron on what remains, in eV", "methods_and_checks": ["A threshold is the least energy that an electron has to bring for the parts at rest, with no barrier or resonance calculated, and a negative one means that the step gives out energy. Single points in PySCF, in a triple-zeta basis with diffuse functions (quadruple zeta for CCSD(T)), on ωB97X-D3(BJ) structures, with a shared spin–orbit shift and, unless the value is vertical, zero-point energy. A member may never have been made. Each ion has the lowest form that any start reached. Other isomers weren't searched for, and may lie lower. Thresholds of attachment aren't checked against measurements."], "members": [{"member": "e⁻ + SiH2(NMe2) → SiH2⁻ + NMe2 (X = H)", "ωB97M-V": 1.88, "PBE0-D3(BJ)": 1.83, "r²SCAN-D4": 1.72, "B2GP-PLYP-D3(BJ)": 2.03, "CCSD(T)": 1.91}, {"member": "e⁻ + SiMe2(NMe2) → SiMe2⁻ + NMe2 (X = Me)", "ωB97M-V": 2.45, "PBE0-D3(BJ)": 2.42, "r²SCAN-D4": 2.32, "B2GP-PLYP-D3(BJ)": 2.55, "CCSD(T)": 2.47}, {"member": "e⁻ + SiF2(NMe2) → SiF2⁻ + NMe2 (X = F)", "ωB97M-V": 1.66, "PBE0-D3(BJ)": 1.67, "r²SCAN-D4": 1.67, "B2GP-PLYP-D3(BJ)": 1.84, "CCSD(T)": 1.81}, {"member": "e⁻ + SiCl2(NMe2) → SiCl2⁻ + NMe2 (X = Cl)", "ωB97M-V": 1.03, "PBE0-D3(BJ)": 1.02, "r²SCAN-D4": 0.99, "B2GP-PLYP-D3(BJ)": 1.17, "CCSD(T)": 1.12}], "agreement": {"margin": 0.05, "all methods": {"on_each_member's_sign": {"agree": 4, "disagree": 0}, "on_each_pair's_order": {"agree": 5, "disagree": 0, "too_close_to_tell": 1}}, "PBE0-D3(BJ) against ωB97M-V": {"on_each_member's_sign": {"agree": 4, "disagree": 0}, "on_each_pair's_order": {"agree": 6, "disagree": 0}, "mean_difference": -0.02, "mean_absolute_difference_as_percent_of_the_mean_size": 1.4, "mean_absolute_difference_in_changes_between_members_as_percent_of_their_mean_size": 4.5}, "r²SCAN-D4 against ωB97M-V": {"on_each_member's_sign": {"agree": 4, "disagree": 0}, "on_each_pair's_order": {"agree": 5, "disagree": 0, "too_close_to_tell": 1}, "mean_difference": -0.08, "mean_absolute_difference_as_percent_of_the_mean_size": 4.8, "mean_absolute_difference_in_changes_between_members_as_percent_of_their_mean_size": 13.4}, "B2GP-PLYP-D3(BJ) against ωB97M-V": {"on_each_member's_sign": {"agree": 4, "disagree": 0}, "on_each_pair's_order": {"agree": 6, "disagree": 0}, "mean_difference": 0.142, "mean_absolute_difference_as_percent_of_the_mean_size": 8.1, "mean_absolute_difference_in_changes_between_members_as_percent_of_their_mean_size": 5.6}, "CCSD(T) against ωB97M-V": {"on_each_member's_sign": {"agree": 4, "disagree": 0}, "on_each_pair's_order": {"agree": 6, "disagree": 0}, "mean_difference": 0.0725, "mean_absolute_difference_as_percent_of_the_mean_size": 4.1, "mean_absolute_difference_in_changes_between_members_as_percent_of_their_mean_size": 10.0}}}]}